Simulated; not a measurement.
{"formula": "NaAgZnCl4", "space_group": "Imma", "property": "electric field gradients and quadrupole couplings", "method": {"name": "r²SCAN", "program": "dft", "known_error": "In our tests on 74 crystals, 83 quadrupole couplings of various elements lay typically 10% from the measured ones, and within 25% four times in five, though small ones can be far off."}, "notes": ["The gradients are for atoms at rest. Vzz is the tensor's principal value of largest size. A coupling is the size of eQVzz/h, for the isotope's tabulated quadrupole moment Q (Stone, IAEA, INDC(NDS)-0833, 2021). A site's number counts its element's sites in the structure's order.", "The remaining notes are on the crystal's structure and ground state.", "r²SCAN puts Cu's and Ag's filled d levels too high, so such a compound's gap is typically 1 to 2 eV too narrow, and can close."], "values": {"sites": {"Na": {"Vzz_1e21_V_per_m2": 0.45, "asymmetry": 0.09, "isotope": "23Na", "quadrupole_coupling_size_MHz": 1.13, "highest_NQR_line_MHz": 0.564}, "Ag": {"Vzz_1e21_V_per_m2": 4.01, "asymmetry": 0.22}, "Zn": {"Vzz_1e21_V_per_m2": -0.074, "asymmetry": 0.57, "isotope": "67Zn", "quadrupole_coupling_size_MHz": 0.219, "highest_NQR_line_MHz": 0.062}, "Cl1": {"Vzz_1e21_V_per_m2": 12.2, "asymmetry": 0.21, "Vzz_axis": "towards a neighbouring Zn", "isotope": "35Cl", "quadrupole_coupling_size_MHz": 24.1, "highest_NQR_line_MHz": 12.1}, "Cl2": {"Vzz_1e21_V_per_m2": 12.0, "asymmetry": 0.22, "Vzz_axis": "towards a neighbouring Zn", "isotope": "35Cl", "quadrupole_coupling_size_MHz": 23.7, "highest_NQR_line_MHz": 11.9}}}, "structure": {"cell": {"a": 7.669, "b": 7.771, "c": 10.859}, "sites": [["Na", "4a", 0, 0, 0], ["Ag", "4c", 0.25, 0.25, 0.25], ["Zn", "4e", 0, 0.25, 0.6233], ["Cl", "8h", 0, 0.0085, 0.744], ["Cl", "8i", 0.2435, 0.25, 0.5017]], "relaxed_in": "r²SCAN", "starting_structure": "a calculated one from the Alexandria database"}, "ground_state": {"method": "r²SCAN", "program": "dft", "energy_above_hull_meV_per_atom": 14, "magnetic_order": "none"}, "notes_on_the_results": {"notes": ["By Löwdin's projections, Cl1's p orbital along the axis of Vzz holds 1.80 electrons, and the two across it 1.94 each on average; Cl2's p orbital along the axis of Vzz holds 1.81 electrons, and the two across it 1.95 each on average. These counts move charge from anions to cations, so they compare only between sites with like neighbours, and to about 0.03 electron. In our tests an imbalance of under 0.2 electron followed the gradient poorly."]}, "run_times": {"this_property": ["r²SCAN single point with electric field gradients (14 atoms, 5×5×5 k-mesh): 20 s on 4 vCPUs (Intel Xeon).", "r²SCAN single point (14 atoms, 5×5×5 k-mesh): 24 s on 4 vCPUs (Intel Xeon).", "Together these used 2.9 vCPU-minutes."]}}